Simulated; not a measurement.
{"formula": "Y3Ag4Sn4", "space_group": "Immm", "property": "surface energy and work function", "of": {"face": "(0 0 1)", "terminations": ["Y, with 2 Ag at 0.65 Å beneath it as cut", "YSn2, with Y at 1.96 Å beneath it as cut"]}, "method": {"name": "r²SCAN on a slab", "program": "dft", "known_error": "In our r²SCAN tests, work functions were 0.2 eV too low on average and up to 0.7 (37 faces of 16 crystals), and five elements' mean surface energies within 21% of measurement; compounds' are untested."}, "notes": ["The surface stress is rough: in our test on one face of a metal, it went from 0.8 to 1.9 N/m with the mesh and the thickness.", "The cut breaks 14.9 Y–Sn (3.27 to 3.33 Å), 6.0 Ag–Sn (2.73 Å) and 3.0 Y–Y (3.92 Å) bonds per nm², for the two new faces together.", "The slab's two sides differ, so its energy and stress are their means, and any pair of numbers is in the order of the terminations.", "The slab is bare and stoichiometric. A learned potential (PET-OMat) chose its cut and starting positions, from which r²SCAN relaxed it, with its middle held. A reconstruction may have been missed, and no other thickness was tried.", "The values leave out spin–orbit coupling.", "The remaining notes are on the crystal's structure and ground state.", "r²SCAN puts grey tin, the reference for Sn, about 0.1 eV per atom too far below white tin, the metal (against the real difference in Mehl et al., arXiv:2010.07168). So a metal's formation energy can be about 0.1 eV too high for each Sn atom, as our fit to measured intermetallics also finds, with a wide scatter. That changes its energy above the hull only where elemental Sn is a competing phase."], "structure": {"cell": {"a": 4.563, "b": 7.347, "c": 15.232}, "sites": [["Y", "2a", 0, 0, 0], ["Y", "4j", 0.5, 0, 0.3713], ["Ag", "8l", 0, 0.3028, 0.3285], ["Sn", "4h", 0, 0.1951, 0.5], ["Sn", "4i", 0, 0, 0.2149]], "relaxed_in": "r²SCAN", "starting_structure": "a calculated one, made by putting other elements into a structure from the Materials Project or the Crystallography Open Database and relaxing it with the learned potential PET-OMat", "slab": {"atoms": 22, "thickness_A": 15.2, "surface_cell": {"a": 4.56, "b": 7.35, "gamma": 90.0}}}, "values": {"mean_surface_energy_J_per_m2": 1.17, "work_function_eV": [3.19, 4.53], "mean_tensile_surface_stress_averaged_over_directions_N_per_m": 1.3, "outer_atoms_move_out_from_slab_middle_A": [{"Y": -0.23}, {"Y": -0.17, "Sn": 0.14}]}, "ground_state": {"method": "r²SCAN", "program": "dft", "energy_above_hull_meV_per_atom": 2, "magnetic_order": "none"}, "notes_on_the_results": {"notes": ["Another cut of this face gives 1.13 J/m², as the mean of its two sides."]}, "run_times": {"this_property": ["The learned potential PET-OMat, first guess at the structure, which DFT may not use (11 atoms): 12 s on 4 vCPUs (AMD EPYC).", "The learned potential PET-OMat, screening and relaxations of candidate slabs, 3 runs (at most 112 atoms): from 98 s (1 face) to 7.5 min (13 faces) on 16 vCPUs (AMD EPYC), summing to 11 min.", "r²SCAN relaxation in a fixed cell, 4 runs (cell with vacuum): from 44 s (55 atoms, 15 k-points, 6 steps) to 2.7 min (44 atoms, 20 k-points, 5 steps) on 16 vCPUs, summing to 6.0 min.", "r²SCAN single point, 8 runs: from 23 s (11 atoms, 864 k-points) to 3.7 min (55 atoms, 32 k-points, cell with vacuum) on 16 vCPUs, summing to 14 min.", "Together these used 8.4 vCPU-hours.", "These runs were for 4 cuts of its faces together."]}}